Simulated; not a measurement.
{"formula": "LaZrF7", "space_group": "P2_1", "property": "lattice thermal conductivity", "of": {"temperature_K": 600}, "method": {"name": "the phonons' Boltzmann equation with three-phonon, four-phonon and isotope scattering, and wave-like tunnelling between branches, on forces from r²SCAN", "program": "The DFT code, phono3py 4.13 and FourPhonon 1.3, with our own scripts for the force constants", "known_error": "In our tests near 300 K, some in PBEsol, crystals that were too anharmonic for this method or had imaginary modes came out at 0.3 to 4 times the measured value."}, "notes": ["The crystal is taken as perfectly ordered, and any mixing of its elements on one kind of site, as in a solid solution, would usually lower the conductivity, and greatly if their masses differ widely.", "An element's sites are numbered in the order in which the structure lists them.", "Wavevectors q are in the reciprocal axes of the conventional cell.", "The remaining notes are on the crystal's structure and ground state.", "The gap of a halide in r²SCAN is typically 25 to 35% too narrow, by our tests."], "caution": "Some of these results are doubtful; see the notes after them.", "structure": {"cell": {"a": 6.36, "b": 5.91, "c": 8.548, "beta": 102.51}, "sites": [["La", "2a", 0.1581, 0, 0.1877], ["Zr", "2a", 0.3103, 0.0101, 0.7234], ["F", "2a", 0.0711, 0.7832, 0.7127], ["F", "2a", 0.0617, 0.6778, 0.0288], ["F", "2a", 0.1028, 0.2722, 0.7074], ["F", "2a", 0.2636, 1.0009, 0.4834], ["F", "2a", 0.3536, 0.019, 0.9637], ["F", "2a", 0.4579, 0.7449, 0.2696], ["F", "2a", 0.4552, 0.2734, 0.2564]], "relaxed_in": "r²SCAN", "starting_structure": "a calculated one from the Materials Project"}, "values": {"conductivity_W_per_m_K": null}, "ground_state": {"method": "r²SCAN", "program": "dft", "energy_above_hull_meV_per_atom": 33, "magnetic_order": "none"}, "notes_on_the_results": {"notes": ["The conductivity isn't settled, since at 600 K the calculated widths of its phonons are on average 23.2% of their frequencies, counting none as over 100%, and we trust this perturbation theory only up to 8%. Without four-phonon scattering, whose calculated rates are unsure once they are so high, the mean width would be 10.0%. The fitted force constants give no imaginary phonon.", "The solution itself came to 0.71 W/(m K), as a mean over directions. That and the figures below may be far off, and count as no values. In our tests, crystals that were too anharmonic mostly came out at 0.4 to 0.9 times their measured conductivities, but CuI at 4 times. The force constants were fitted to the forces in 142 randomly displaced supercells, with Born charges found by perturbation theory with r²SCAN.", "By direction, the solution came to 0.74 W/(m K) along a, 0.72 along b and 0.69 along c, and its principal values are 0.67, 0.72 and 0.74. The lowest lies 17° from the normal to a and b.", "The heat capacity is 2.29 MJ/(m³ K). In displacements as large as classical thermal motion's, the cubic forces are 29% of the harmonic ones. The strongest bonds set that figure, which says little of a loosely held atom. Over all the modes, most of which carry little heat, the phonons' widths are on average 23.2% of their frequencies, and would be 10.0% without four-phonon scattering. Four-phonon collisions make 54% of the scattering of those that carry the heat.", "Half of the heat is carried by phonons below 63 cm⁻¹, and nine tenths below 264, in a spectrum that reaches 617 and whose widest gap runs from 284 to 340. Half is carried by free paths of over 0.38 nm, in modes that hold 3.7% of the heat capacity. Half is carried by phonons that are faster than 1.7 km/s, and half by those that live longer than 0.25 ps. These medians follow whichever modes still carry the heat, so more scattering can raise them.", "By frequency, in steps of 50 cm⁻¹ from zero, the shares of the heat are 39, 28, 8, 7, 7, 3, 0, 2, 0 and 2%, with 4% above 500. By branch, counted from the lowest at each wavevector, the first 6 carry 25, 12, 6, 6, 7 and 4%, and the other 48 together 40%.", "These are the 8 modes with the largest shares of the heat on this mesh of 405 wavevectors, each with its number of equivalent wavevectors, its frequency, speed and lifetime, and their joint share: branch 1 at q = (0, 1/9, 0), ×2, 13 cm⁻¹, 2.2 km/s, 6.0 ps, 2.6%; branch 1 at q = (0, 1/9, 1/5), ×4, 24 cm⁻¹, 3.5 km/s, 0.90 ps, 1.9%; branch 2 at q = (0, 0, 1/5), ×2, 17 cm⁻¹, 1.8 km/s, 3.7 ps, 1.4%; branch 2 at q = (0, 1/9, 1/5), ×4, 29 cm⁻¹, 3.5 km/s, 0.64 ps, 1.4%; branch 1 at q = (1/9, 2/9, 0), ×4, 26 cm⁻¹, 3.9 km/s, 0.68 ps, 1.3%; branch 1 at q = (1/3, 2/9, 0), ×4, 36 cm⁻¹, 4.0 km/s, 0.65 ps, 1.1%; branch 2 at q = (1/9, 0, −1/5), ×2, 26 cm⁻¹, 3.2 km/s, 1.1 ps, 1.1%; branch 1 at q = (2/9, 1/3, 0), ×4, 32 cm⁻¹, 3.5 km/s, 0.77 ps, 1.1%. The modes nearest Γ also stand for the longer waves that the mesh misses, so their shares, and those of the lowest frequencies, depend on the mesh. The four-phonon rates are sampled at random, so the lifetime and share of a mode that is scattered mostly that way can be far off.", "It would be 37% higher without four-phonon scattering, the same with one isotope of each element, and the same by relaxation times, which treat every collision as resisting the flow. Tunnelling between modes gives 82% of it, or 0.58 W/(m K), which is left out of the shares of the heat above. In grains of 100 nm, whose walls scatter every phonon, it is 0.71 W/(m K), or 100% as much. That includes 0.58 W/(m K) of tunnelling, which was calculated again with the walls' scattering added to the modes' widths. Of the heat in those grains, tunnelling aside, half is carried below 64 cm⁻¹ and nine tenths below 265, and the lowest three branches carry 42%. With tunnelling, the conductivity within such a grain is 0.73 W/(m K) along a, 0.72 along b and 0.68 along c. Tunnelling isn't calculated again for the mean values without four-phonon scattering and with one isotope of each element, but is held at 0.58 W/(m K).", "By the fitted force constants, the lowest optical mode at Γ is 33 cm⁻¹, with 97% of its kinetic energy on F (24% on F1 and 23% on F3); and the lowest mode of the waves that double the cell, at q = (0, 0, 1/2), is 29 cm⁻¹, moving the atoms mostly along b, with 47% of its kinetic energy on F (18% on F1 and 13% on F3), 34% on La and 19% on Zr. Under 40 cm⁻¹ the fit can be off by tens of cm⁻¹, and can hide a weak instability. A mode can be low because its atoms are heavy, so these shares needn't show which atom is held most loosely.", "At 600 K its phonons are strongly damped. Heat then also shifts their frequencies, which is left out, and can change the value by a third or more.", "A separate calculation of its harmonic spectrum, by frozen waves, found no imaginary mode at its own wavevectors."]}, "run_times": {"this_property": ["Drawing of randomly displaced supercells: 3 s on 4 vCPUs (AMD EPYC).", "r²SCAN single point, 122 runs: from 7 s (54 atoms, 6 k-points) to 38 s (90 atoms, 4 k-points) on 16 vCPUs, summing to 29 min.", "r²SCAN single point, 24 runs: from 14 s (54 atoms, 4 k-points) to 22 s (72 atoms, 2 k-points) on 4 vCPUs (Intel Xeon), summing to 7.0 min.", "r²SCAN DFPT permittivity and Born charges with their ground state (18 atoms, 36 k-points, further k-points of its own for the field's response): 15 s on 16 vCPUs (Intel Xeon).", "phono3py and FourPhonon, phonon Boltzmann transport with three-phonon scattering and randomly sampled four-phonon processes, after a fit of force constants to given forces (18 atoms, 405 three-phonon q-points): 10 min on 16 vCPUs (Intel Xeon).", "Together these used 11 vCPU-hours."]}}